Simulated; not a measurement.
{"material": "amorphous Hf₆₈Al₃₂ oxynitride with 37% N", "family": "amorphous high-κ oxides", "design": {"base": "Hf", "second": "Al", "second_percent": 32, "third": null, "third_percent": 0, "fourth": null, "fourth_percent": 0, "nitrogen": 37}, "nominal_atomic_percent": {"Al": 12.54, "Hf": 26.64, "N": 22.51, "O": 38.32}, "method": "One cell of this glass, which learned potentials quenched from the melt and DFT then relaxed. One cell's values scatter about the glass's. Springs kept the hot anions from pairing. So fast a quench leaves more disorder than a real glass has, and the composition may really crystallise or unmix. VASP then calculated the cells in r²SCAN+rVV10 at one k-point, without spin. A cell counts as relaxed if no force is over 0.15 eV/Å. A learned potential proposes how the ions follow a strain or a field, and directions in which it slides are pinned. That can leave one cell's modulus a fifth too high. The moduli are Voigt's averages, an upper bound. Neighbours are counted within 1.32 times the cation's usual distance to its three nearest anions, and their means are over the cations. The mean bond length averages each kind of bond's median. The formation energy is from the elements' crystals and molecules, whose runs had their own cutoff and k-meshes, with no correction. The electrons' responses are plain r²SCAN's. The spectrum is of independent electrons on a finer mesh, with the empty bands raised by HSE06's shift. Tauc's line is fitted where α is 30,000 to 200,000 per cm, and no gap is given where it ends well below the cells' lowest transitions. The index is at 633 nm, from ε∞ in a finite field, with that spectrum's dispersion.", "check_against_measurements": {"summary": "Against measurements on dense films and bulk glasses of oxides and oxynitrides, this method's mean error, and its root-mean-square error in a change, were: density 1% low and 5% (45 cases); Young's modulus 18% low and 21% (29 cases); index 1% high and 3% (34 cases); dielectric constant κ 3% low and 37% (76 cases); Tauc gap 13% low and 23% (31 cases, and 1 with no value). Over amorphous materials of all sorts, they were 1% high and 2% for 50 bond lengths, and 1% high and 13% for 53 coordination numbers. No formation energy or thermal conductivity was compared.", "properties": {"density": {"bar": "met", "least_change_taken_as_resolved": "12%"}, "Young's modulus": {"bar": "missed, with an error in a change of 21% (23% among films), against a bar of 11% and 64% for predicting no change", "least_change_taken_as_resolved": "26%"}, "refractive index": {"bar": "missed, with an error in a change of 4.1% among films, against a bar of 3.5% and 19% for predicting no change", "least_change_taken_as_resolved": "7%"}, "dielectric constant κ": {"bar": "missed, with an error in a change of 37% (45% among films), against a bar of 15% and 90% for predicting no change", "least_change_taken_as_resolved": "57%"}, "Tauc gap": {"bar": "missed, with an error in a change of 23%, against a bar of 9% and 39% for predicting no change", "least_change_taken_as_resolved": "26%"}, "mean bond length": {"bar": "missed, with an error in a change of 2.7% among films, against a bar of 2% and 22% for predicting no change", "least_change_taken_as_resolved": "4%"}, "mean coordination number": {"bar": "missed, with an error in a change of 13% (15% among films), against a bar of 10% and 69% for predicting no change", "least_change_taken_as_resolved": "17%"}}}, "atoms_in_the_cell": {"Al": 12, "Hf": 27, "N": 22, "O": 39}, "density_g_per_cm3": 8.236, "youngs_modulus_gpa": 170.474, "mean_coordination": 5.564, "mean_bond_length_angstrom": 2.062, "formation_energy_ev_per_atom": -2.822, "static_dielectric_constant": 19.495, "refractive_index": 2.227, "tauc_gap_ev": 3.904, "bulk_modulus_gpa": 144.34, "shear_modulus_gpa": 65.408, "electronic_dielectric_constant": 4.738, "hse06_gap_between_levels_at_gamma_ev": 3.838, "failures": [], "structure_from_the_learned_potential": {"cubic_cell_side_angstrom": 10.735, "positions_angstrom": {"Al": [[10.182, 10.181, 2.673], [6.989, 6.885, 9.542], [8.05, 7.525, 3.536], [3.313, 2.571, 0.879], [8.824, 9.239, 7.73], [0.746, 9.249, 6.786], [9.503, 0.387, 10.578], [8.339, 6.076, 6.133], [5.694, 4.625, 1.311], [7.121, 2.087, 0.701], [5.893, 1.266, 6.691], [8.417, 3.077, 5.633]], "Hf": [[9.115, 2.554, 2.955], [3.636, 8.047, 8.907], [9.2, 8.057, 0.851], [8.349, 3.969, 8.323], [0.427, 3.971, 6.219], [5.31, 2.532, 9.167], [6.533, 9.81, 2.373], [5.529, 8.61, 6.208], [2.588, 6.885, 6.173], [8.039, 10.534, 5.098], [1.406, 8.904, 0.735], [3.46, 3.107, 6.385], [2.833, 4.819, 9.095], [10.228, 0.969, 7.775], [10.543, 6.5, 8.929], [6.465, 9.874, 9.276], [0.406, 3.081, 0.309], [10.339, 5.534, 3.524], [5.832, 2.533, 3.517], [2.594, 8.908, 3.798], [2.021, 1.685, 3.501], [3.072, 0.285, 8.606], [5.581, 5.42, 6.929], [5.155, 6.235, 3.952], [2.367, 5.914, 1.339], [5.005, 7.496, 1.153], [8.531, 4.92, 0.793]], "N": [[9.556, 2.701, 7.077], [6.317, 7.56, 2.794], [4.475, 4.164, 8.176], [9.577, 5.531, 7.419], [8.607, 9.379, 3.274], [4.33, 5.641, 2.099], [1.829, 2.787, 5.167], [7.241, 3.591, 1.953], [4.281, 1.549, 7.585], [6.679, 6.98, 5.706], [9.726, 3.817, 4.543], [9.718, 10.172, 6.373], [7.744, 1.782, 4.531], [3.983, 7.801, 4.848], [0.552, 7.192, 0.226], [4.473, 7.035, 7.395], [10.286, 9.86, 0.809], [8.964, 6.519, 2.179], [2.175, 4.107, 0.19], [4.67, 9.725, 8.316], [6.854, 10.368, 6.87], [10.136, 4.006, 1.84]], "O": [[3.497, 1.601, 10.086], [1.659, 1.875, 1.444], [1.325, 0.21, 7.477], [10.549, 1.08, 3.291], [10.367, 8.327, 8.038], [2.293, 8.561, 7.455], [6.931, 5.535, 8.454], [5.613, 7.981, 9.957], [6.531, 5.906, 0.392], [8.834, 1.532, 1.001], [1.413, 5.949, 2.997], [1.033, 5.697, 5.515], [9.909, 4.415, 9.882], [1.722, 6.232, 8.243], [6.401, 0.982, 10.141], [7.497, 4.446, 6.264], [7.558, 9.26, 0.476], [7.486, 3.388, 10.107], [3.911, 5.075, 5.648], [5.072, 2.156, 5.329], [2.906, 0.056, 4.073], [10.661, 1.51, 9.753], [1.833, 3.584, 7.749], [8.83, 10.595, 8.988], [7.511, 8.259, 8.372], [4.896, 9.471, 1.394], [8.709, 6.74, 10.116], [6.393, 1.095, 2.102], [5.96, 4.437, 4.064], [6.813, 2.461, 7.701], [6.157, 9.853, 4.422], [2.934, 7.945, 1.853], [2.504, 9.534, 9.975], [1.314, 8.425, 5.273], [4.937, 3.341, 0.37], [9.158, 6.769, 4.74], [3.838, 2.438, 2.664], [3.498, 6.512, 10.324], [0.911, 9.233, 2.768]]}}, "structure_relaxed_by_dft": {"cubic_cell_side_angstrom": 10.699, "positions_angstrom": {"Al": [[10.05, 10.207, 2.565], [7.025, 6.968, 9.655], [8.086, 7.537, 3.419], [3.371, 2.542, 1.011], [8.464, 9.573, 7.712], [0.526, 9.143, 6.775], [9.694, 0.517, 10.38], [8.226, 6.143, 6.114], [5.751, 4.623, 1.604], [7.311, 2.105, 0.7], [6.059, 1.307, 6.709], [8.404, 3.185, 5.685]], "Hf": [[9.19, 2.683, 3.049], [3.421, 8.015, 8.919], [9.266, 7.941, 0.714], [8.373, 4.042, 8.347], [0.519, 3.985, 6.316], [5.438, 2.607, 9.252], [6.498, 9.752, 2.484], [5.401, 8.718, 6.212], [2.468, 6.768, 6.144], [8.122, 10.592, 5.041], [1.367, 9.037, 0.666], [3.601, 3.009, 6.357], [2.656, 4.422, 9.088], [10.484, 1.091, 7.653], [10.624, 6.686, 8.647], [6.024, 9.737, 9.77], [0.441, 2.983, 0.428], [10.427, 5.612, 3.571], [5.891, 2.391, 3.454], [2.384, 8.618, 3.674], [2.016, 1.516, 3.557], [3.02, 0.511, 8.587], [5.491, 5.568, 7.099], [5.058, 6.232, 4.018], [2.31, 5.988, 1.212], [5.139, 7.458, 1.193], [8.609, 4.877, 0.815]], "N": [[9.584, 2.803, 7.092], [6.269, 7.579, 2.924], [4.407, 4.129, 8.196], [9.484, 5.598, 7.365], [8.503, 9.417, 3.235], [4.233, 5.808, 2.035], [1.891, 2.727, 5.197], [7.48, 3.524, 2.004], [4.475, 1.519, 7.609], [6.549, 7.063, 5.832], [9.74, 3.906, 4.613], [9.723, 10.326, 6.295], [7.765, 1.868, 4.578], [3.859, 7.715, 4.797], [0.595, 7.3, 0.048], [4.236, 7.147, 7.311], [10.114, 9.862, 0.725], [9.024, 6.539, 2.139], [2.211, 4.023, 0.388], [4.526, 9.694, 8.34], [6.92, 10.324, 6.723], [10.29, 4.118, 1.942]], "O": [[3.601, 1.745, 10.097], [1.714, 1.723, 1.503], [1.465, 10.619, 7.357], [10.489, 1.065, 3.296], [9.917, 8.41, 7.902], [1.632, 7.87, 7.769], [6.886, 5.612, 8.532], [5.314, 7.635, 9.868], [6.606, 5.886, 0.59], [9.112, 1.735, 0.819], [1.414, 6.515, 2.906], [1.072, 5.59, 5.229], [9.906, 4.197, 9.892], [1.467, 5.392, 7.784], [6.512, 0.974, 10.156], [7.355, 4.54, 6.17], [7.341, 8.624, 0.521], [7.399, 3.441, 10.093], [4.046, 5.006, 5.625], [5.196, 2.184, 5.325], [2.787, 10.502, 4.022], [0.353, 1.431, 9.668], [1.875, 2.858, 7.824], [8.995, 0.192, 8.821], [7.327, 8.527, 8.658], [5.11, 9.586, 0.978], [8.794, 6.596, 9.984], [6.668, 1.038, 2.077], [5.706, 4.364, 3.481], [6.911, 2.541, 7.712], [5.964, 9.977, 4.373], [3.016, 8.132, 1.599], [2.391, 9.663, 9.832], [1.262, 8.322, 5.359], [5.047, 3.302, 0.627], [9.055, 6.782, 4.699], [3.874, 2.178, 2.748], [3.062, 6.271, 9.977], [0.746, 9.191, 2.687]]}}, "run_times": ["melt and quench on the learned potential PET-MAD-S 1.6 (with VASP's single points, to correct its pressure), 6 runs (97 to 102 atoms): 5,177 to 5,506 s each on 4 vCPUs (AMD EPYC).", "r²SCAN+rVV10 relaxation in VASP, 6 runs (97 to 102 atoms): 292 to 2,593 s each on 16 vCPUs (AMD EPYC).", "r²SCAN response to a field in VASP, 4 runs (97 to 102 atoms): 1,085 to 1,792 s each on 16 vCPUs (AMD EPYC, Intel Xeon).", "r²SCAN+rVV10 force constants in VASP, 4 runs (97 to 102 atoms): 401 to 1,093 s each on 16 vCPUs (AMD EPYC, Intel Xeon).", "r²SCAN+rVV10 elastic constants in VASP, 6 runs (97 to 102 atoms): 669 to 1,359 s each on 16 vCPUs (AMD EPYC, Intel Xeon).", "HSE06 levels in VASP, 4 runs (97 to 102 atoms): 143 to 255 s each on 16 vCPUs (AMD EPYC, Intel Xeon).", "r²SCAN optical spectrum in VASP, 4 runs (97 to 102 atoms): 553 to 1,266 s each on 16 vCPUs (AMD EPYC, Intel Xeon)."]}